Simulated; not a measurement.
{"formula": "Ba2Ni2Al", "space_group": "C2/c", "property": "relaxed structure and formation energy", "method": {"name": "r²SCAN", "program": "dft", "known_error": "On alloys and other crystals with few anions or none in our tests, it missed measured formation enthalpies by 0.05 eV per atom and volumes by 1.5% on average. Its competing phases and elements may have used any of our builds. Put on one zero, their energies agreed within 0.13 meV per atom in nine of ten, but about one magnetic run in fifty ended in another state."}, "notes": ["The hull is built from a list of measured and predicted phases of these elements, in the same method. Most of those were relaxed by a learned potential and then loosely by DFT, which in a few left the potential's cell as it was.", "In our tests the cohesive energies of 22 transition metals missed by 0.4 eV per atom on average, and a compound carries its elements' errors in proportion.", "The states at the Fermi level are averaged over about 0.1 eV.", "The formation energy is relative to bcc Ba, ferromagnetic fcc Ni and fcc Al.", "Our list of phases has no other structure of this formula, so none was compared."], "structure": {"cell": {"a": 10.865, "b": 6.182, "c": 8.024, "beta": 103.85}, "sites": [["Ba", "8f", 0.1554, 0.1177, 0.1579], ["Ni", "8f", 0.0958, 0.3963, 0.5076], ["Al", "4e", 0, 0.6, 0.25]], "relaxed_in": "r²SCAN", "before_relaxation": {"source": "a guess, made by putting other elements into a structure that a learned potential had relaxed, and scaling its cell", "space_group": "C2/c", "cell": {"a": 10.332, "b": 6.209, "c": 8.09, "beta": 101.17}, "sites": [["Ba", "8f", 0.1507, 0.1242, 0.1485], ["Ni", "8f", 0.1274, 0.3684, 0.5042], ["Al", "4e", 0, 0.5927, 0.25]]}}, "values": {"formation_energy_eV_per_atom": -0.079, "energy_above_hull_meV_per_atom": 229, "cohesive_energy_eV_per_atom": 3.47, "band_gap_eV": 0.0, "states_at_fermi_level_per_eV_per_atom": 0.55, "unenhanced_sommerfeld_coefficient_mJ_per_K2_per_mol_of_atoms": 1.31, "density_g_per_cm3": 5.32, "volume_Å3_per_atom": 26.16, "magnetic_order": "none", "dimensions_of_bonding": 3, "is_polar": false, "nearest_neighbours_Å": {"Ni–Al": 2.42, "Ba–Ni": 3.23}, "neighbours": {"Ba": "6 Ni at 3.23 to 3.56 Å, 4 Al at 3.59 to 3.77 Å and 5 Ba (2 at 3.81, 2 at 3.98 and 1 at 4.00 Å)", "Ni": "2 Al at 2.42 and 2.43 Å, 1 Ni at 2.42 Å and 6 Ba at 3.23 to 3.56 Å", "Al": "4 Ni (2 at 2.42 and 2 at 2.43 Å) and 8 Ba at 3.59 to 3.77 Å"}, "lowest_mixture_of_other_formulas": [{"formula": "Ni2Al", "space_group": "Pmma", "share_of_atoms": 0.6, "formation_energy_eV_per_atom": -0.515, "structure_is_by_analogy": true}, {"formula": "Ba", "share_of_atoms": 0.4}], "energy_above_that_mixture_meV_per_atom": 229}, "notes_on_the_results": {"notes": ["DFT reaches this structure both by itself and after a learned potential has taken the relaxation's first steps. No distortion of lower symmetry was looked for, except any that an order of spins or orbitals brings, so the crystal may be unstable against one.", "Weak moments appear on a coarse mesh of k-points, but the finest leaves only a net 0.10 μB in its cell of 10 atoms, which counts as a trace."]}, "run_times": {"relaxation_and_ground_state": ["The learned potential PET-OMat, first guess at the structure, which DFT may not use (10 atoms): 10 s on 4 vCPUs (AMD EPYC).", "r²SCAN single point, 3 runs (10 atoms): from 11 s (135 k-points, light settings) to 15 s (36 k-points, spin-polarised) on 4 vCPUs (AMD EPYC), summing to 40 s.", "r²SCAN single point, 10 runs: from 10 s (10 atoms, 135 k-points, spin-polarised, light settings) to 37 s (10 atoms, 384 k-points, spin-polarised) on 16 vCPUs (AMD EPYC), summing to 2.5 min.", "r²SCAN relaxation, 2 runs (10 atoms): 10 s (72 k-points, 7 steps) and 32 s (144 k-points, spin-polarised, 5 steps) on 16 vCPUs (AMD EPYC).", "r²SCAN single point with band energies (10 atoms, 192 k-points, bands at 252 k-points): 19 s on 16 vCPUs (AMD EPYC).", "Together these used 60 vCPU-minutes."]}}